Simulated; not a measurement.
{"formula": "SnGe2Se3", "space_group": "P3m1", "property": "electronic permittivity and Born charges", "method": {"name": "HSE06 perturbation theory, with the ions held, on the structure from r²SCAN+rVV10", "program": "dft", "known_error": "In our tests of HSE06 on 19 crystals without moments, the electronic permittivity was typically 2% from the measured one, and at worst 35% too low."}, "notes": ["The indices and the reflectance, at normal incidence, hold well below the gap and above the vibrations, and the polarisability is by Clausius and Mossotti's relation. A single permittivity is a mean over directions, and the single index and the reflectance follow from the mean electronic permittivity. The principal indices are listed lowest first, and the birefringence is their spread.", "Tensors have x along a and y in the plane of a and b, and a Born tensor is that of the atom at its site's listed position, with a row for each direction of the field. An element's sites are numbered in the structure's order.", "The structure's stability wasn't tested in HSE06.", "The values leave out spin–orbit coupling."], "caution": "Some of these results are doubtful; see the notes after them.", "structure": {"cell": {"a": 4.005, "c": 10.487}, "sites": [["Sn", "1a", 0, 0, 0], ["Ge", "1b", "1/3", "2/3", 0.3425], ["Ge", "1c", "2/3", "1/3", 0.659], ["Se", "1a", 0, 0, 0.5326], ["Se", "1b", "1/3", "2/3", 0.8497], ["Se", "1c", "2/3", "1/3", 0.2155]], "relaxed_in": "r²SCAN+rVV10", "starting_structure": "a calculated one from the Open Quantum Materials Database"}, "values": {"electronic_permittivity": 24.0, "refractive_index": 4.9, "principal_refractive_indices": [4.794, 4.958, 4.958], "birefringence": 0.163, "reflectance_below_the_gap": 0.437, "electronic_polarisability_Å3_per_formula_unit": 30.8, "electronic_permittivity_tensor": [[24.6, 0, 0], [0, 24.6, 0], [0, 0, 23.0]], "born_charges_e": [{"site": "Sn", "mean": 4.23, "tensor": [[4.22, 0, 0], [0, 4.22, 0], [0, 0, 4.26]]}, {"site": "Ge1", "mean": 4.35, "tensor": [[4.99, 0, 0], [0, 4.99, 0], [0, 0, 3.07]]}, {"site": "Ge2", "mean": 4.4, "tensor": [[4.99, 0, 0], [0, 4.99, 0], [0, 0, 3.21]]}, {"site": "Se1", "mean": -4.38, "tensor": [[-4.99, 0, 0], [0, -4.99, 0], [0, 0, -3.17]]}, {"site": "Se2", "mean": -4.25, "tensor": [[-4.42, 0, 0], [0, -4.42, 0], [0, 0, -3.91]]}, {"site": "Se3", "mean": -4.35, "tensor": [[-4.79, 0, 0], [0, -4.79, 0], [0, 0, -3.46]]}]}, "ground_state": {"method": "r²SCAN+rVV10", "program": "dft", "energy_above_hull_meV_per_atom": 63, "magnetic_order": "none"}, "notes_on_the_results": {"notes": ["The field's first k-mesh was too coarse, so HSE06's response is from a finer one.", "Where the gap without exact exchange is narrow or closed, as it is here, HSE06's electronic permittivity can be far off.", "The remaining notes are on the crystal's structure and ground state.", "In r²SCAN+rVV10, a gap as narrow as this crystal's is often half the real one, or less."]}, "run_times": {"this_property": ["HSE06 single point (6 atoms, 72 k-points): 8 s on 16 vCPUs (AMD EPYC).", "HSE06 DFPT permittivity and Born charges with their ground state (6 atoms, 72 k-points): 7.0 min on 16 vCPUs (Intel Xeon).", "HSE06 DFPT permittivity and Born charges with their ground state (6 atoms, 243 k-points, 1,536-point k-mesh for the field's response in a reduced basis, 7,840-point k-mesh for the sum of the electric susceptibility, 3×3×3 k-mesh for the exact exchange in that response): 32 min on 32 vCPUs (Intel Xeon).", "Together these used 19 vCPU-hours."]}}